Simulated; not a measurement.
{"formula": "Li3NbO4", "space_group": "P2/c", "property": "point defect", "of": {"defect": "Li vacancy", "site": ["Li", "2f", 0.5, 0.8713, 0.25]}, "method": {"name": "r²SCAN supercell at one k-point, searched from several starting structures in PBEsol, corrected for its size, and set against HSE06's band edges", "program": "VASP 6.6.1, with our DFT code for the band edges and the permittivity, and pydefect 0.10.1 for the correction", "known_error": "This sort of defect wasn't checked systematically, but donors' levels deeper than 0.1 eV were 0.4 eV from measured ones on average, and anion vacancies' 0.6 eV, and localised holes were up to 0.8 eV too deep; formation energies were 0.5 eV off for Schottky and Frenkel pairs, nearly all in halides, and a like calculation of neutral oxygen vacancies was 0.8 eV off."}, "notes": ["The remaining notes are on the crystal's structure and ground state.", "In a wide-gap oxide of Ti, V, Nb, Ta, Mo or W, the gap in r²SCAN is typically 0 to 15% below the measured edge of absorption, by our tests."], "caution": "Some of these results are doubtful; see the notes after them.", "structure": {"cell": {"a": 5.11, "b": 6.009, "c": 5.109, "beta": 108.78}, "sites": [["Li", "2e", 0, 0.0884, 0.25], ["Li", "2e", 0, 0.6283, 0.25], ["Li", "2f", 0.5, 0.8713, 0.25], ["Nb", "2f", 0.5, 0.3416, 0.25], ["O", "4g", 0.257, 0.136, 0.0172], ["O", "4g", 0.2749, 0.3901, 0.4976]], "relaxed_in": "r²SCAN", "starting_structure": "a calculated one from the Open Quantum Materials Database"}, "values": {"host_band_gap_eV": 5.48, "stable_charges": [1, 0, -1], "further_charges_may_be_stable": true, "transition_levels": [{"charges": "+1/0", "above_valence_band_eV": null, "below_conduction_band_eV": null}, {"charges": "0/-1", "above_valence_band_eV": 1.06, "below_conduction_band_eV": 4.41, "kind": "hole localised at the defect"}], "formation_energy_with_fermi_level_at_valence_band_top_eV": {"+1": 1.37, "0": 2.03, "-1": 3.09}, "formation_energy_with_fermi_level_in_mid_gap_eV": 0.35, "growth_for_these_energies": {"favours_the_defect": "most", "chemical_potentials_from_elements_at_0_K_eV": {"Li": -2.95}, "in_equilibrium_with": ["O₂ gas at 1000 K and 1 bar", "solid LiNbO₃ from the Materials Project"]}, "opposite_growth": {"chemical_potentials_from_elements_at_0_K_eV": {"Li": -1.02}, "in_equilibrium_with": ["solid Li₈Nb₂O₉ from the Materials Project", "solid LiNbO₂ from the Materials Project"], "adds_to_formation_energy_eV": 1.93}, "unpaired_electrons": {"+1": 0, "0": 1, "-1": 0}, "capture_of_a_carrier": {"charge_before": 0, "captures": "electron", "zero_phonon_line_eV": 4.41, "relaxation_energy_eV": 1.63, "mean_phonon_energy_meV": 60, "huang_rhys_factor": 27.3, "classical_barrier_to_nonradiative_capture_eV": 1.18, "emission_peak_if_radiative_eV": 2.78, "emission_width_at_300_K_eV": 0.81}}, "ground_state": {"method": "r²SCAN", "program": "our DFT code", "energy_above_hull_meV_per_atom": 6, "magnetic_order": "none"}, "notes_on_the_results": {"notes": ["Charges from +3 to −1 were calculated, in a supercell of 96 atoms whose images lie 9.8 Å apart. There, at one mean-value k-point, away from Γ, VASP relaxed 14 defect structures with PBEsol, and then, with r²SCAN, the best at each charge that the defect held. A relaxation stops, often at its first step in the second functional, once it is predicted to gain under 4 meV more in the first or 8 meV in the second, and that gain is counted. One that runs out of steps may have up to 50 meV left. The size correction (after Kumagai and Oba) uses a static permittivity of 15 to 29 by axis. Of three sites it is on the one that is lowest at a charge of −1, by 0.22 and 0.27 eV in PBEsol. Its other charges were started only there, and on another site its levels may differ.", "Aligned by the mean electrostatic potential, HSE06's valence-band top lies 0.76 eV below r²SCAN's, and its conduction-band bottom 0.40 eV above r²SCAN's, whose gap is 4.32 eV with the supercell's settings. Unless it is said below, a deep level stays put while those edges move, so its depth changes by that edge's shift.", "The level (+1/0) isn't settled, since if the localised hole comes out too deep, it comes out too near the valence band. The crossing (+1/−1) doesn't depend on that, and lies 0.86 eV above the valence-band top. At the level (0/−1) the hole is localised on a single O (one with 4 Li and 1 Nb neighbours). Its energy is taken from the orbital that it empties, in the distorted cell with that orbital filled, since r²SCAN would spread it out, and moves with the valence-band top from r²SCAN to HSE06.", "At a charge of −1, its 6 nearest O (at first 2.12 Å away) move about 0.1 Å outwards. At a charge of +1, its 6 nearest O (at first 2.12 Å away) move by up to 0.2 Å outwards and 0.6 Å inwards, and two O have formed a bond of 1.52 Å. At a charge of 0 the defect has the localised hole. 76% of its orbital is on one O. The O's bond to Nb, of 1.87 Å, lengthens by 0.26 Å, and its 4 bonds to Li, of 1.99 to 2.12 Å, change by between −0.02 and +0.10 Å.", "At a charge of 0 the defect can capture an electron from the conduction-band bottom, which frees 4.41 eV. The atoms then move, by 3.0 amu^½ Å in mass-weighted distance, and give 1.63 eV to phonons, so the emission peaks at 2.78 eV. Of that relaxation, 0.43 eV is the correction for the cell's size, mostly for the ions' polarisation beyond it. The motion and its forces are only those within the cell. By the forces that set off that motion, the phonons' mean energy is 60 meV, and so the Huang–Rhys factor is 27. That makes the band 0.74 eV wide at half its height in the cold, and 0.81 eV at 300 K. The two states' parabolas cross 1.2 eV up, which is the classical barrier to capture without light. Any error in HSE06's gap passes into these energies. Stiff modes rule the phonons' mean energy, so the Huang–Rhys factor is a lower bound. The electron is taken from its band's edge, though by this method it first traps itself in this crystal, by 0.81 eV, which would lower the zero-phonon line by as much. In our tests in GaN, this method's emission peaks were 0.15 to 0.9 eV too low.", "These further numbers aren't settled. A state at a charge of +2 isn't counted, since this method can't put a further, loosely held hole on the same footing as the trapped first one. If it is counted, then by r²SCAN's own states, at +3, +2, +1 and −1, without the trapped one, (+2/+1) lies 0.58 eV above the valence-band top.", "With the Fermi level at the valence-band top, Nb on Li's site and a distant vacancy of Nb together cost 6.5 eV less, so there this vacancy may turn into such a pair. By this method a hole also traps itself in the perfect crystal, by 0.72 eV, so no more than the rest of its depth binds it to the defect.", "These numbers aren't settled, and are only for information. Counted from the valence-band top, the runs put the level (+1/0) at 0.66 eV.", "O₂ is taken as no richer than at 1000 K and 1 bar, and all else is at 0 K. With the Fermi level less than 2.39 eV below the conduction-band bottom its energy is below zero, so it would form until it had pushed the Fermi level back.", "The charge 0 is stable by only 0.20 eV, which is within this method's error, so it may not be stable at all. In such a compound of Nb, HSE06's gap may be too wide as well as too narrow, and the levels' depths err with it. The edges' error also passes into the formation energies of charged states, and of those with a shallow or localised carrier.", "The remaining notes are on the crystal's structure and ground state.", "The crystal lies 6 meV per atom above another structure of this formula, a measured one (COD 2009724) in space group I-43m."]}, "run_times": {"this_property": ["Our DFT code, r²SCAN single point (16 atoms, 60 k-points): 5 s on 4 vCPUs (Intel Xeon).", "Our DFT code, HSE06 single point with band energies (16 atoms, 45 k-points, bands at 6 k-points): 29 s on 16 vCPUs (AMD EPYC).", "Our DFT code, r²SCAN single point with band energies (16 atoms, 144 k-points, bands at 4 k-points): 9 s on 4 vCPUs (Intel Xeon).", "Our DFT code, r²SCAN DFPT Γ-point phonons, permittivity and Born charges with their ground state (16 atoms, 60 k-points, further k-points of its own for the field's response): 24 s on 16 vCPUs (AMD EPYC).", "pydefect, finite-size charge corrections, 19 runs: 1 to 4 s each on 4 vCPUs, summing to 40 s.", "Its runs, timed or not, include those on the perfect crystal, and any on an element, but not those behind its hull of competing phases."]}}